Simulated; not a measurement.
{"formula": "Cs2MgBe2S4", "space_group": "C2/m", "property": "relaxed structure and formation energy", "method": {"name": "r²SCAN", "program": "dft", "known_error": "On compounds other than oxides and halides in our tests, it missed measured formation enthalpies by 0.06 eV per atom and volumes by 1.6% on average. Its competing phases and elements may have used any of our builds. Put on one zero, their energies agreed within 0.13 meV per atom in nine of ten, but about one magnetic run in fifty ended in another state."}, "notes": ["A learned potential took the relaxation's first steps, and DFT finished it. No distortion of lower symmetry was looked for, except any that an order of spins or orbitals brings, so the crystal may be unstable against one.", "The hull is built from a list of measured and predicted phases of these elements, in the same method. Most of those were relaxed by a learned potential and then loosely by DFT, which in a few left the potential's cell as it was.", "A label such as S1 counts that element's sites, in the structure's order.", "The formation energy is relative to bcc Cs, hcp Mg, hcp Be and orthorhombic S₈.", "Our list of phases has no other structure of this formula, so none was compared.", "The gap in r²SCAN is typically 20 to 30% too narrow, by our tests."], "structure": {"cell": {"a": 14.511, "b": 3.722, "c": 7.88, "beta": 107.51}, "sites": [["Cs", "4i", 0.132, 0, 0.5324], ["Mg", "2a", 0, 0, 0], ["Be", "4i", 0.3252, 0, 0.0253], ["S", "4i", 0.204, 0, 0.1351], ["S", "4i", 0.465, 0, 0.1963]], "relaxed_in": "r²SCAN", "before_relaxation": {"source": "a calculated one from the Alexandria database", "space_group": "C2/m", "cell": {"a": 14.706, "b": 3.736, "c": 7.89, "beta": 107.64}, "sites": [["Cs", "4i", 0.1313, 0, 0.5335], ["Mg", "2a", 0, 0, 0], ["Be", "4i", 0.3246, 0, 0.0245], ["S", "4i", 0.205, 0, 0.1353], ["S", "4i", 0.464, 0, 0.195]]}}, "values": {"formation_energy_eV_per_atom": -1.36, "energy_above_hull_meV_per_atom": 43, "cohesive_energy_eV_per_atom": 3.86, "band_gap_eV": 3.31, "gap_is_direct": true, "least_direct_gap_eV": 3.31, "density_g_per_cm3": 3.57, "volume_Å3_per_atom": 22.55, "magnetic_order": "none", "dimensions_of_bonding": 3, "is_polar": false, "nearest_neighbours_Å": {"Be–S": 2.07, "Mg–S": 2.57, "Cs–S": 3.44}, "neighbours": {"Cs": "7 S at 3.44 to 3.59 Å", "Mg": "6 S (4 at 2.57 and 2 at 2.83 Å) [MgS₆ octahedron, uneven bonds, angles 82 to 98°]", "Be": "4 S (1 at 2.07, 1 at 2.18 and 2 at 2.22 Å) [BeS₄ tetrahedron, angles 101 to 119°]", "S1": "3 Be (1 at 2.18 and 2 at 2.22 Å), 1 Mg at 2.83 Å and 3 Cs (2 at 3.50 and 1 at 3.59 Å)", "S2": "1 Be at 2.07 Å, 2 Mg at 2.57 Å and 4 Cs (2 at 3.44 and 2 at 3.53 Å)"}, "shortest_distances_of_other_pairs_Å": {"Be–Be": 2.8, "Mg–Be": 3.2, "Cs–Cs": 3.71, "Mg–Mg": 3.72, "Cs–Be": 3.83}, "lowest_mixture_of_other_formulas": [{"formula": "Cs2BeS2", "space_group": "P2_1/c", "share_of_atoms": 0.37, "formation_energy_eV_per_atom": -1.348, "structure_is_by_analogy": true}, {"formula": "Cs2Mg3S4", "space_group": "Ibam", "share_of_atoms": 0.333, "formation_energy_eV_per_atom": -1.623, "structure_is_by_analogy": true}, {"formula": "BeS", "space_group": "F-43m", "share_of_atoms": 0.296, "formation_energy_eV_per_atom": -1.222, "structure_is_from": "the Materials Project"}], "energy_above_that_mixture_meV_per_atom": 43}, "notes_on_the_results": {"notes": ["Through its 6 S, Mg shares edges with 2 Mg and 4 Be, and corners with 2 Be. Through its 4 S, Be shares edges with 2 Mg and 2 Be, and corners with 1 Mg and 2 Be (Be–S–Be 114°). That count leaves out Cs.", "No moments survive from a start with parallel spins.", "The band gap is direct, at the zone-boundary point k = (0, 0, 0.5). The valence bands are as high at the zone-boundary point k = (1, 0, −0.5), to within 0.01 eV. Here k is in the reciprocal axes of the conventional cell."]}, "run_times": {"relaxation_and_ground_state": ["The learned potential PET-MAD, first guess at the structure, which DFT may not use (9 atoms): 13 s on 4 vCPUs (Intel Xeon).", "r²SCAN single point, 2 runs (9 atoms): 13 s (200 k-points) and 15 s (60 k-points, spin-polarised) on 4 vCPUs (Intel Xeon).", "r²SCAN relaxation (9 atoms, 60 k-points, 5 steps): 19 s on 4 vCPUs (Intel Xeon).", "r²SCAN single point with band energies, 2 runs (9 atoms, 60 k-points): 15 s (bands at 11 k-points) and 18 s (bands at 88 k-points) on 4 vCPUs (Intel Xeon).", "Together these used 6.2 vCPU-minutes."]}}